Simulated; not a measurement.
{"formula": "FeCo3Ni8", "space_group": "P-31m", "property": "magnetic ground state among collinear orders", "method": {"name": "r²SCAN", "program": "dft", "known_error": "On metals of V to Ni other than oxides and halides in our tests, it told rightly whether a magnet has a net moment or is an antiferromagnet in 82 of 96, made strong magnets' net moments 14% too large on average, and gave moments to 13 of 22 that have no magnetic order. Its competing phases and elements may have used any of our builds. Put on one zero, their energies agreed within 0.13 meV per atom in nine of ten, but about one magnetic run in fifty ended in another state."}, "notes": ["The moments are spins alone, and a site's is that within a sphere whose radius is about 0.4 of its atom's shortest bond.", "A label such as Co1 counts that element's sites, in the structure's order.", "Moments that are too large can reverse the polarisation's sign, as they do in iron.", "r²SCAN puts the magnetic metals Cr, Fe and Co too low in energy beside many of their compounds, so one that has been made can seem unstable, most of all where that element is among its competing phases.", "In our tests r²SCAN made most magnetic metals' net moments too large, a few by over half. A weak moment can be several times too large, and even a large one may not be real."], "caution": "Some of these results are doubtful; see the notes after them.", "values": {"magnetic_order": "ferromagnetic", "kind_of_order_is_decided_in_this_method": true, "net_moment_μB_per_formula_unit": 14.21, "magnetisation_T": 1.3, "site_moments_μB": {"Fe": 3.1, "Co1": 2.0, "Co2": 1.97, "Ni1": 0.72, "Ni2": 0.8}, "spin_polarisation_at_fermi_level_percent": -67, "list_of_orders": [{"order": "parallel spins", "energy_meV_per_magnetic_atom": 0}, {"order": "spins opposed in none of the Co1–Co2 pairs at 2.47 Å and half of the Co1–Fe pairs at 4.04 Å", "energy_meV_per_magnetic_atom": 44}, {"order": "spins opposed in half of the Co1–Co2 pairs at 2.47 Å and none of the Co1–Fe pairs at 4.04 Å", "energy_meV_per_magnetic_atom": 77}, {"order": "Co opposed to Fe (spins opposed in none of the Co1–Co2 pairs at 2.47 Å and all of the Co1–Fe pairs at 4.04 Å)", "energy_meV_per_magnetic_atom": 79}, {"order": "spins opposed in all of the Co1–Co2 pairs at 2.47 Å and all of the Co1–Fe pairs at 4.04 Å", "energy_meV_per_magnetic_atom": 83}]}, "structure": {"cell": {"a": 4.273, "c": 8.089}, "sites": [["Fe", "1a", 0, 0, 0], ["Co", "1b", 0, 0, 0.5], ["Co", "2d", "1/3", "2/3", 0.5], ["Ni", "2c", "1/3", "2/3", 0], ["Ni", "6k", 0.3362, 0, 0.2502]], "relaxed_in": "r²SCAN", "starting_structure": "a calculated one from the Alexandria database"}, "ground_state": {"method": "r²SCAN", "program": "dft", "energy_above_hull_meV_per_atom": 36}, "notes_on_the_results": {"notes": ["By their coarse meshes of k-points, the list's energies can be several meV off.", "The polarisation is averaged over about 0.1 eV, and is negative since it favours the minority spin.", "This is the lowest state found from 16 collinear starts. The list's distances and energies, per Fe or Co or Ni atom, are from rougher runs with fewer k-points, on the structure relaxed from parallel spins. With the two compared states relaxed and with the full k-points, the best other state lies 42 meV per Fe or Co or Ni atom higher. The list leaves out further states, from +108 up."]}}